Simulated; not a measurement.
{"formula": "YTi", "space_group": "Pbcm", "property": "relaxed structure and formation energy", "method": {"name": "r²SCAN", "program": "dft", "known_error": "On alloys and other crystals with few anions or none in our tests, it missed measured formation enthalpies by 0.05 eV per atom and volumes by 1.5% on average. Its competing phases and elements may have used any of our builds. Put on one zero, their energies agreed within 0.13 meV per atom in nine of ten, but about one magnetic run in fifty ended in another state."}, "notes": ["A learned potential took the relaxation's first steps, and DFT finished it. No distortion of lower symmetry was looked for, except any that an order of spins or orbitals brings, so the crystal may be unstable against one.", "The hull is built from a list of measured and predicted phases of these elements, in the same method. Most of those were relaxed by a learned potential and then loosely by DFT, which in a few left the potential's cell as it was.", "In our tests the cohesive energies of 22 transition metals missed by 0.4 eV per atom on average, and a compound carries its elements' errors in proportion.", "The formation energy is relative to hcp Y (ferromagnetic in r²SCAN, unlike the real metal; the moments lower that metal by about 40 meV per Y atom) and ω-Ti (lower in r²SCAN than its usual form).", "Our list of phases has no other structure of this formula, so none was compared.", "r²SCAN can give a metal moments that are too large, or that the real one lacks, and can choose the wrong order."], "caution": "Some of these results are doubtful; see the notes after them.", "values": {"formation_energy_eV_per_atom": 0.094, "energy_above_hull_meV_per_atom": 94, "cohesive_energy_eV_per_atom": 4.31, "band_gap_eV": 0.0, "states_at_fermi_level_per_eV_per_atom": 0.18, "unenhanced_sommerfeld_coefficient_mJ_per_K2_per_mol_of_atoms": 0.42, "density_g_per_cm3": 4.42, "volume_Å3_per_atom": 25.7, "magnetic_order": "antiferromagnetic", "kind_of_order_is_decided_in_this_method": true, "net_moment_μB_per_formula_unit": 0.0, "dimensions_of_bonding": 3, "is_polar": false, "nearest_neighbours_Å": {"Ti–Ti": 2.82, "Y–Ti": 3.04}, "neighbours": {"Y": "5 Ti at 3.04 to 3.46 Å and 8 Y at 3.49 to 3.83 Å", "Ti": "6 Ti (2 at 2.82, 2 at 2.85 and 2 at 3.14 Å) and 5 Y at 3.04 to 3.46 Å"}, "lowest_mixture_of_other_formulas": [{"formula": "Ti", "share_of_atoms": 0.5}, {"formula": "Y", "share_of_atoms": 0.5}], "energy_above_that_mixture_meV_per_atom": 94}, "structure": {"cell": {"a": 8.022, "b": 5.122, "c": 5.003}, "sites": [["Y", "4d", 0.1775, 0.0127, 0.25], ["Ti", "4d", 0.4264, 0.5649, 0.25]], "relaxed_in": "r²SCAN", "before_relaxation": {"source": "a calculated one from the Open Quantum Materials Database", "space_group": "Pbcm", "cell": {"a": 7.845, "b": 5.115, "c": 4.918}, "sites": [["Y", "4d", 0.1759, 0.0151, 0.25], ["Ti", "4d", 0.4273, 0.5746, 0.25]]}}, "notes_on_the_results": {"notes": ["The states at the Fermi level are averaged over about 0.1 eV. Its bands overlap so little that this average may be what gives it most of them, so they and the Sommerfeld coefficient are only rough.", "It has no gap, as the valence and conduction bands overlap, by at least 0.06 eV."]}, "run_times": {"relaxation_and_ground_state": ["The learned potential PET-MAD, first guess at the structure, which DFT may not use (8 atoms): 10 s on 4 vCPUs (Intel Xeon).", "r²SCAN single point, 12 runs (8 atoms): from 8 s (150 k-points, light settings) to 42 s (192 k-points, spin-polarised) on 4 vCPUs (AMD EPYC), summing to 4.3 min.", "r²SCAN single point, 2 runs (spin-polarised): 16 s (16 atoms, 100 k-points, light settings) and 24 s (8 atoms, 400 k-points) on 16 vCPUs (AMD EPYC).", "r²SCAN relaxation, 4 runs (8 atoms): from 12 s (192 k-points, 6 steps) to 24 s (192 k-points, spin-polarised, 7 steps) on 16 vCPUs (AMD EPYC), summing to 75 s.", "r²SCAN single point with band energies, 4 runs (8 atoms, 400 k-points, spin-polarised): from 28 s (bands at 10 k-points) to 57 s (bands at 587 k-points) on 16 vCPUs (AMD EPYC), summing to 2.5 min.", "Together these used 89 vCPU-minutes."]}}